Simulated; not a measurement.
{"formula": "Ag2P3O9", "space_group": "P6_3/mcm", "property": "magnetic ordering temperature, exchange couplings and magnons", "method": {"name": "r²SCAN linear response, with a classical Monte Carlo", "program": "The DFT code and UppASD 6.0.2"}, "notes": ["These values belong to the calculated collinear order, which may well not be the real one, and another order would have others.", "The spins are turned slightly, with all the electrons free to relax, and the energy is mapped on E = −Σ J e·e over pairs of unit vectors, so a positive J favours parallel spins.", "The Curie–Weiss temperature is much rougher than an ordering temperature, and can have the wrong sign where couplings compete.", "A coupling's neighbours are the number of such pairs that an atom of its first site has, on average.", "The remaining notes are on the crystal's structure and ground state.", "Without a U, r²SCAN can turn an insulating oxide or halide with moments into a metal.", "r²SCAN can give a metal moments that are too large, or that the real one lacks, and can choose the wrong order."], "caution": "Some of these results are doubtful; see the notes after them.", "values": {"curie_temperature_K": 130, "mean_field_temperature_K": 218, "curie_weiss_temperature_K": 218, "model_keeps_the_order": true, "magnon_bandwidth_meV": 470, "spin_wave_stiffness_meV_Å2": 457, "exchange_stiffness_pJ_per_m": 0.99, "mean_spins_with_what_they_induce_μB": {"Ag": 0.5}, "chief_couplings": [{"pair": "Ag–Ag", "distance_Å": 3.83, "neighbours": 3, "J_meV": 15.9}, {"pair": "Ag–Ag", "distance_Å": 4.85, "neighbours": 2, "J_meV": 8.2}, {"pair": "Ag–Ag", "distance_Å": 6.18, "neighbours": 6, "J_meV": 0.28}, {"pair": "Ag–Ag", "distance_Å": 6.63, "neighbours": 6, "J_meV": -1.2}, {"pair": "Ag–Ag", "distance_Å": 8.21, "neighbours": 12, "J_meV": -0.32}, {"pair": "Ag–Ag", "distance_Å": 9.06, "neighbours": 6, "J_meV": 0.8}, {"pair": "Ag–Ag", "distance_Å": 9.7, "neighbours": 2, "J_meV": -1.1}]}, "structure": {"cell": {"a": 6.63, "c": 9.698}, "sites": [["Ag", "4d", "1/3", "2/3", 0], ["P", "6g", 0.2579, 0, 0.25], ["O", "6g", 0.7821, 0, 0.25], ["O", "12k", 0.3732, 0, 0.1174]], "relaxed_in": "r²SCAN", "starting_structure": "a calculated one from the Alexandria database"}, "ground_state": {"method": "r²SCAN", "program": "dft", "energy_above_hull_meV_per_atom": 3, "magnetic_order": "ferromagnetic", "kind_of_order_is_decided_in_this_method": false}, "notes_on_the_results": {"notes": ["An oxide or a halide without a gap is often a false metal, whose couplings can be far from the real crystal's.", "In this calculation it is a metal. Divalent silver is like divalent copper, for which KCuF₃ came out over four times too warm, and it has hardly been tested here.", "All of one atom's couplings add up to: Ag +56.3 meV. The model fades them out between 12 and 24 Å, and each sum is of the faded ones, though the chief couplings are given whole.", "In the model this order is stable against every small turn, so no spiral, canting or other order lies lower.", "Moments this small change their size as they turn, which the model leaves out, so the temperatures may be wrong by a factor of two or more.", "The magnons are from linear spin-wave theory without anisotropy. Their stiffness is the geometric mean of three principal values that run from 390 to 500 meV Å². The higher magnons would be broadened by the electrons' spin flips. The model holds these small moments at a fixed size, so its magnons may be far off.", "The response is on a k-mesh of 320 points, with a smearing of 0.1 eV. The DFT code warned that this smearing is too wide for a gap on that mesh, so the couplings may be far from those at 0 K.", "A metal's distant couplings converge slowly. In our test on 142 metals of up to 16 atoms, by the force theorem, a k-mesh 1.5 times as fine, with the couplings faded out by 36 Å, changed the mean-field temperature by a median 1%. It changed those stiffnesses and magnon speeds that we would give as values by a median 3%, and one in ten by over 14%, and it reversed the order's stability against small turns in 9 of the metals.", "The remaining notes are on the crystal's structure and ground state.", "The magnetic order is undecided, since the lowest states are too close to rank with confidence.", "The Ag ions lie on a symmetry axis and, by a rough count from the net moment, may have their d level partly filled, and no run started from a Jahn–Teller distortion that alternates from ion to ion. So r²SCAN could have missed a gap that needs such a distortion, or an order of the orbitals or charges."]}, "run_times": {"this_property": ["r²SCAN single point (28 atoms, 48 k-points, spin-polarised, light settings): 15 s on 4 vCPUs (AMD EPYC).", "r²SCAN single point with exchange couplings (28 atoms, 320 k-points, spin-polarised): 2.3 min on 16 vCPUs (Intel Xeon).", "UppASD, classical Heisenberg Monte Carlo temperature scan with the model's ground state and spin waves (4 spins and 1,264 couplings per cell, supercells of some thousands of spins): 5.0 min on 2 vCPUs (AMD EPYC).", "Together these used 48 vCPU-minutes."]}}